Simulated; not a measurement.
{"formula": "SmAgSi", "space_group": "P-62m", "property": "optical response and colour of a metal", "method": {"name": "r²SCAN", "program": "our DFT code", "known_error": "In our tests on 21 metals, its reflectance near 633 nm missed the measured one by 4 percentage points in the median, but by 19 to 28 in copper, TiN and AuAl₂, and in an earlier test by 38 in VN."}, "notes": ["The spectrum is that of independent particles, without local fields or spin–orbit coupling. The free electrons' damping isn't calculated, but taken as 0.1 eV. The transitions between bands are smeared by 0.1 eV, and their lifetimes, which would smooth peaks and dips, are left out.", "A reflectance is a flat surface's at normal incidence, and the colour is that of its mirror reflection in daylight. They and ε are means over polarisations. The film is free-standing and has that mean ε, and the sunlight is AM1.5G. The sphere is far smaller than the wavelength, and a value for a range is a mean over photon energy. The dip is the lowest clear local minimum from 390 to 750 nm, and its place is only rough.", "r²SCAN puts the filled d bands of Ag too high, so any transitions from them begin too low, in a true metal by some tenths of an eV. The 4f electrons of Sm are held in the core, so every transition from or to them is missing.", "The remaining notes are on the crystal's structure and ground state.", "Sm is calculated as trivalent, with its 4f electrons held in the core, so their moment and levels are left out. Its PAW file is pslibrary's, regenerated with an added f projector that was set by agreement with VASP."], "caution": "Some of these results are doubtful; see the notes after them.", "structure": {"cell": {"a": 7.14, "c": 4.259}, "sites": [["Sm", "3f", 0.4163, 0, 0], ["Ag", "3g", 0.7516, 0, 0.5], ["Si", "1a", 0, 0, 0], ["Si", "2d", "1/3", "2/3", 0.5]], "relaxed_in": "r²SCAN", "starting_structure": "a calculated one from the Materials Project"}, "values": {"unscreened_plasma_energy_of_free_electrons_eV": null, "polarisation_of_plasmon_and_onset": "none, as they are those of the mean ε", "lowest_plasmon_eV": null, "interband_onset_eV": null, "reflectance_percent": {"450 nm": 51, "550 nm": 48, "633 nm": 47, "650 nm": 47}, "permittivity_at_633_nm": {"ε1": 9.7, "ε2": 18}, "dip_in_reflectance": {"wavelength_nm": 620, "reflectance_percent": 46}, "interband_ε2": {"0.5 eV": 21, "0.75 eV": 16, "1 eV": 20, "1.25 eV": 23, "1.5 eV": 21, "2 eV": 18, "3 eV": 18, "5 eV": 7.1}, "colour_CIELAB": {"L*": 75, "a*": 0, "b*": -3, "C*": 3}, "sunlight_absorbed_by_an_opaque_piece_percent": 51, "daylight_through_a_10_nm_film_percent": 23, "width_of_hyperbolic_range_eV": 0.0, "absorption_of_a_small_sphere_in_water_um2_per_um3": {"400 to 700 nm": 11, "700 to 1350 nm": 4.1}, "mean_interband_ε2_from_800_to_2500_nm": 20}, "ground_state": {"method": "r²SCAN", "program": "our DFT code", "energy_above_hull_meV_per_atom": 0, "magnetic_order_without_4f_moments": "none"}, "notes_on_the_results": {"notes": ["In this method it is a semimetal, whose few free carriers depend on how the Fermi level is smeared. Their plasma energy comes out about 1.4 eV (1.0 across c and 1.9 along c), which is too rough to count as a value, and the plasmon gets none either.", "Up to 8 eV, the mean ε₂ of the transitions between bands has local peaks of 24 at 1.2 eV and 21 at 2.8 eV. It is already over 1 at 0.3 eV, the lowest energy that is looked at, so no onset is given.", "At 633 nm, depending on the polarisation, it reflects 48% across c and 44% along c, a contrast of 3 points by the unrounded values.", "The absorption of a small sphere of it in water has no strong, clear peak between 0.5 and 5 eV, but rises to 70 μm² per μm³ by 5 eV. The sphere's plasmon needs ε₁ near −3.5 and a small ε₂.", "From 3.93 eV to 4.33 eV, ε₁ is negative for one polarisation and positive for another, and that is the widest of several such stretches. But to count as hyperbolic it has to be larger in size than ε₂ in both, and no such range is 0.05 eV wide. Within that stretch it comes nearest at 4.08 eV, where ε is −2.8 + 13i across c and 1.7 + 10i along c."]}, "run_times": {"this_property": ["Our DFT code, r²SCAN single point with independent-particle optics (9 atoms, 360 k-points, 69 empty bands): 35 min on 4 vCPUs (AMD EPYC)."]}}